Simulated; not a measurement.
{"formula": "CuTa2O6", "space_group": "P4_2/mnm", "property": "surface energy and work function", "of": {"face": "(0 0 1)", "termination": "half a plane of CuO2, with TaO2 at 1.54 Å beneath it as cut"}, "method": {"name": "r²SCAN on a slab", "program": "dft", "known_error": "In our r²SCAN tests on four faces of Fe and Ni, work functions were 0.25 to 1.0 eV too low, and Fe's mean surface energy matched measurement; other magnets' are untested."}, "notes": ["The slab was started in the crystal's magnetic order, and no other was tried at the face.", "The surface stress is rough: in our test on one face of a metal, it went from 0.8 to 1.9 N/m with the mesh and the thickness.", "The moments are sizes, for each element's outermost atoms, however deep those lie. Each is within a sphere whose radius is about 0.4 of its atom's shortest bond, so a change in that bond at the face changes the value by that alone.", "The cut leaves half of one plane on each side, and a face that ends in a whole plane can have very different values.", "The cut breaks 13.4 Cu–O (2.04 to 2.13 Å) and 8.9 Ta–O (1.97 Å) bonds per nm², for the two new faces together.", "The slab is bare and stoichiometric. A learned potential (PET-OMat) chose its cut and starting positions, from which r²SCAN relaxed it, with its middle held. A reconstruction may have been missed, and no other thickness was tried.", "The values leave out spin–orbit coupling.", "The remaining notes are on the crystal's structure and ground state.", "A real form can lie above another if it is made at high pressure or temperature. DFT can also misrank two forms, as r²SCAN puts rutile above anatase, and hcp Co above bcc.", "Without a U, r²SCAN can turn an insulating oxide or halide with moments into a metal.", "r²SCAN can give a metal moments that are too large, or that the real one lacks, and can choose the wrong order."], "caution": "The crystal's structure or ground state is in some doubt; see the notes after the results.", "structure": {"cell": {"a": 4.735, "c": 9.131}, "sites": [["Cu", "2a", 0, 0, 0], ["Ta", "4e", 0, 0, 0.3317], ["O", "4f", 0.3098, 0.3098, 0], ["O", "8j", 0.2965, 0.2965, 0.3247]], "relaxed_in": "r²SCAN", "starting_structure": "a calculated one from the Materials Project", "slab": {"atoms": 72, "thickness_A": 18.3, "surface_cell": {"a": 6.62, "b": 6.77, "gamma": 90.0}}}, "values": {"surface_energy_J_per_m2": 1.42, "work_function_eV": 6.94, "tensile_surface_stress_averaged_over_directions_N_per_m": -0.8, "outer_atoms_move_out_from_slab_middle_A": {"Cu": -0.36, "O": 0.13}, "moment_within_spheres_of_topmost_atoms_μB": {"Cu": 0.54}, "their_moment_within_spheres_in_the_crystal_μB": {"Cu": 0.75}}, "ground_state": {"method": "r²SCAN", "program": "dft", "energy_above_hull_meV_per_atom": 40, "magnetic_order": "ferromagnetic", "kind_of_order_is_decided_in_this_method": false}, "notes_on_the_results": {"notes": ["The remaining notes are on the crystal's structure and ground state.", "Another structure of this formula, one from OQMD in space group Pmmm, lies 38 meV per atom below the crystal.", "The magnetic order is undecided, since the lowest states are too close to rank with confidence.", "A distortion to a lower symmetry strains the crystal by up to 1.2% and shifts atoms by up to 0.06 Å, which is averaged out in the structure that is given."]}, "run_times": {"this_property": ["The learned potential PET-OMat, first guess at the structure, which DFT may not use (36 atoms): 16 s on 4 vCPUs (AMD EPYC).", "The learned potential PET-OMat, screening and relaxations of candidate slabs, 5 runs: from 8 s (at most 96 atoms) to 8.4 min (at most 155 atoms, 6 faces) on 16 vCPUs, summing to 18 min.", "r²SCAN relaxation in a fixed cell (144 atoms, 12 k-points, spin-polarised, cell with vacuum, 7 steps): 42 min on 32 vCPUs (AMD EPYC).", "r²SCAN relaxation in a fixed cell, 2 runs (spin-polarised, cell with vacuum, 7 steps): 36 min (72 atoms, 36 k-points) and 1.7 h (108 atoms, 16 k-points) on 16 vCPUs (AMD EPYC).", "r²SCAN single point, 2 runs (spin-polarised, cell with vacuum): 20 min (144 atoms, 24 k-points) and 51 min (108 atoms, 36 k-points) on 32 vCPUs (Intel Xeon).", "r²SCAN single point, 4 runs (spin-polarised): from 13 min (36 atoms, 504 k-points) to 29 min (72 atoms, 72 k-points, cell with vacuum) on 16 vCPUs, summing to 80 min.", "r²SCAN single point with band energies (108 atoms, 36 k-points, bands at 14 k-points, spin-polarised, cell with vacuum): 71 min on 32 vCPUs (Intel Xeon).", "Together these used 161 vCPU-hours.", "These runs were for 3 cuts of its faces together."]}}